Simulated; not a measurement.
{"material": "amorphous Hf₅₁Al₃₆Zr₁₃ oxide", "family": "amorphous high-κ oxides", "design": {"base": "Hf", "second": "Al", "second_percent": 36, "third": "Zr", "third_percent": 13, "fourth": null, "fourth_percent": 0, "nitrogen": 0}, "nominal_atomic_percent": {"Al": 12.77, "Hf": 18.09, "O": 64.54, "Zr": 4.61}, "method": "One cell of this glass, which learned potentials quenched from the melt and DFT then relaxed. One cell's values scatter about the glass's. Springs kept the hot anions from pairing. So fast a quench leaves more disorder than a real glass has, and the composition may really crystallise or unmix. VASP then calculated the cells in r²SCAN+rVV10 at one k-point, without spin. A learned potential proposes how the ions follow a strain or a field, and directions in which it slides are pinned. That can leave one cell's modulus a fifth too high. The moduli are Voigt's averages, an upper bound. Neighbours are counted within 1.32 times the cation's usual distance to its three nearest anions, and their means are over the cations. The mean bond length averages each kind of bond's median. The formation energy is from the elements' crystals and molecules, with no correction. The electrons' responses are plain r²SCAN's. The spectrum is of independent electrons on a finer mesh, with the empty bands raised by HSE06's shift. Tauc's line is fitted where α is 30,000 to 200,000 per cm, and no gap is given where it ends well below the cells' lowest transitions. The index is at 633 nm, from ε∞ in a finite field, with that spectrum's dispersion.", "check_against_measurements": {"summary": "Against measurements on dense films and bulk glasses of oxides and oxynitrides, this method's mean error, and its root-mean-square error in a change, were: density 1% low and 5% (45 cases); Young's modulus 18% low and 21% (29 cases); index 1% high and 3% (34 cases); dielectric constant κ 3% low and 37% (76 cases); Tauc gap 13% low and 23% (31 cases, and 1 with no value). Over amorphous materials of all sorts, they were 1% high and 2% for 50 bond lengths, and 1% high and 13% for 53 coordination numbers. No formation energy or thermal conductivity was compared.", "properties": {"density": {"bar": "met", "least_change_taken_as_resolved": "12%"}, "Young's modulus": {"bar": "missed, with an error in a change of 21% (23% among films), against a bar of 11% and 64% for predicting no change", "least_change_taken_as_resolved": "26%"}, "refractive index": {"bar": "missed, with an error in a change of 4.1% among films, against a bar of 3.5% and 19% for predicting no change", "least_change_taken_as_resolved": "7%"}, "dielectric constant κ": {"bar": "missed, with an error in a change of 37% (45% among films), against a bar of 15% and 90% for predicting no change", "least_change_taken_as_resolved": "57%"}, "Tauc gap": {"bar": "missed, with an error in a change of 23%, against a bar of 9% and 39% for predicting no change", "least_change_taken_as_resolved": "26%"}, "mean bond length": {"bar": "missed, with an error in a change of 2.7% among films, against a bar of 2% and 22% for predicting no change", "least_change_taken_as_resolved": "4%"}, "mean coordination number": {"bar": "missed, with an error in a change of 13% (15% among films), against a bar of 10% and 69% for predicting no change", "least_change_taken_as_resolved": "17%"}}}, "atoms_in_the_cell": {"Al": 14, "Hf": 18, "O": 65, "Zr": 4}, "density_g_per_cm3": 6.97, "youngs_modulus_gpa": 172.326, "mean_coordination": 5.833, "mean_bond_length_angstrom": 2.019, "formation_energy_ev_per_atom": -3.545, "bulk_modulus_gpa": 142.966, "shear_modulus_gpa": 66.325, "failures": [], "structure_from_the_learned_potential": {"cubic_cell_side_angstrom": 10.61, "positions_angstrom": {"Al": [[7.807, 9.616, 2.736], [9.331, 1.167, 8.836], [6.137, 8.086, 8.614], [8.563, 2.374, 2.918], [9.218, 5.514, 2.913], [4.154, 6.711, 9.964], [3.143, 8.98, 8.023], [10.517, 9.058, 1.934], [1.977, 6.587, 7.657], [6.848, 2.553, 9.334], [7.158, 5.543, 8.328], [0.079, 0.761, 4.156], [3.904, 8.972, 4.396], [0.272, 1.188, 0.968]], "Hf": [[6.834, 4.565, 5.028], [6.045, 1.093, 4.165], [3.251, 0.985, 5.698], [0.625, 6.306, 10.384], [5.971, 0.492, 7.321], [8.105, 7.284, 10.601], [5.761, 4.483, 1.461], [2.514, 3.929, 0.811], [6.479, 7.171, 3.342], [0.926, 8.35, 5.25], [3.573, 1.179, 2.083], [4.457, 3.578, 7.575], [10.001, 5.642, 6.235], [0.23, 9.359, 9.046], [3.58, 6.064, 5.468], [9.045, 3.907, 0.32], [1.181, 3.602, 8.153], [2.389, 7.676, 2.15]], "O": [[6.275, 8.866, 2.291], [8.331, 4.103, 2.316], [4.434, 8.554, 9.263], [1.324, 8.409, 7.559], [0.502, 4.224, 10.323], [1.964, 1.594, 0.549], [0.385, 5.687, 8.195], [9.696, 7.656, 6.06], [8.751, 2.815, 9.291], [5.057, 1.901, 8.807], [2.46, 9.716, 5.296], [9.509, 10.204, 7.817], [0.351, 3.827, 6.337], [4.927, 10.263, 5.098], [7.744, 8.708, 4.264], [4.061, 7.613, 0.976], [5.181, 2.09, 6.185], [5.47, 0.613, 2.242], [3.511, 7.499, 7.006], [5.216, 4.912, 6.111], [4.185, 3.067, 1.622], [6.348, 3.928, 8.313], [6.711, 8.754, 10.26], [10.175, 9.998, 5.091], [9.933, 7.721, 9.75], [1.077, 8.415, 0.757], [3.427, 9.551, 2.63], [1.379, 6.437, 5.917], [8.841, 8.771, 1.593], [2.915, 4.971, 7.35], [0.444, 1.834, 8.52], [9.66, 6.042, 1.252], [1.493, 3.21, 2.375], [2.824, 4.517, 4.526], [7.891, 0.693, 3.041], [2.419, 6.674, 9.444], [0.31, 0.122, 2.431], [10.103, 0.212, 10.296], [9.532, 2.206, 1.345], [5.056, 7.531, 4.651], [2.889, 3.362, 9.436], [6.794, 6.358, 1.403], [10.364, 5.165, 4.176], [2.753, 7.495, 4.129], [4.006, 1.744, 3.964], [6.856, 3.188, 0.4], [7.744, 7.275, 8.463], [5.533, 6.362, 8.853], [1.892, 5.853, 1.381], [6.526, 9.159, 7.259], [4.295, 5.16, 0.314], [2.117, 10.022, 9.214], [7.364, 0.5, 5.788], [2.759, 2.294, 7.237], [0.52, 8.092, 3.252], [9.877, 2.295, 4.049], [7.1, 2.848, 4.127], [5.639, 5.176, 3.426], [1.528, 1.537, 4.793], [8.044, 5.129, 6.668], [7.988, 6.052, 4.118], [8.131, 5.353, 9.849], [4.135, 0.413, 0.167], [3.898, 10.547, 7.52], [7.413, 0.964, 8.669]], "Zr": [[3.037, 1.218, 9.251], [8.399, 9.33, 6.143], [1.128, 3.567, 4.299], [5.073, 9.371, 0.74]]}}, "structure_relaxed_by_dft": {"cubic_cell_side_angstrom": 10.597, "positions_angstrom": {"Al": [[7.807, 9.595, 2.727], [9.34, 1.167, 8.818], [6.121, 8.08, 8.602], [8.546, 2.371, 2.911], [9.196, 5.512, 2.917], [4.148, 6.71, 9.968], [3.135, 8.969, 8.019], [10.504, 9.043, 1.929], [1.967, 6.577, 7.652], [6.85, 2.543, 9.317], [7.154, 5.537, 8.304], [0.068, 0.758, 4.153], [3.888, 8.964, 4.396], [0.272, 1.19, 0.97]], "Hf": [[6.808, 4.547, 5.023], [6.039, 1.075, 4.147], [3.247, 0.996, 5.684], [0.62, 6.302, 10.374], [5.96, 0.501, 7.304], [8.09, 7.28, 10.579], [5.756, 4.465, 1.468], [2.521, 3.937, 0.809], [6.467, 7.164, 3.339], [0.922, 8.346, 5.248], [3.554, 1.18, 2.07], [4.458, 3.583, 7.575], [9.987, 5.634, 6.227], [0.228, 9.348, 9.04], [3.572, 6.06, 5.467], [9.036, 3.912, 0.321], [1.187, 3.606, 8.151], [2.384, 7.678, 2.147]], "O": [[6.271, 8.857, 2.293], [8.312, 4.101, 2.316], [4.423, 8.545, 9.256], [1.316, 8.395, 7.55], [0.523, 4.211, 10.313], [1.958, 1.599, 0.555], [0.38, 5.68, 8.191], [9.677, 7.642, 6.057], [8.767, 2.816, 9.269], [5.066, 1.898, 8.791], [2.452, 9.705, 5.297], [9.504, 10.192, 7.801], [0.34, 3.816, 6.341], [4.917, 10.251, 5.1], [7.744, 8.684, 4.254], [4.065, 7.611, 0.99], [5.176, 2.094, 6.165], [5.459, 0.596, 2.212], [3.499, 7.494, 6.998], [5.209, 4.923, 6.121], [4.196, 3.059, 1.614], [6.355, 3.919, 8.3], [6.703, 8.747, 10.244], [10.163, 9.982, 5.091], [9.915, 7.712, 9.729], [1.07, 8.405, 0.748], [3.409, 9.552, 2.634], [1.371, 6.425, 5.911], [8.832, 8.747, 1.578], [2.9, 4.968, 7.356], [0.488, 1.807, 8.517], [9.654, 6.023, 1.252], [1.522, 3.207, 2.387], [2.831, 4.49, 4.553], [7.884, 0.685, 3.019], [2.416, 6.669, 9.435], [0.306, 0.119, 2.431], [10.088, 0.215, 10.288], [9.53, 2.216, 1.35], [5.038, 7.526, 4.645], [2.905, 3.357, 9.425], [6.796, 6.342, 1.402], [10.349, 5.16, 4.175], [2.739, 7.483, 4.124], [4.009, 1.735, 3.946], [6.865, 3.187, 0.391], [7.729, 7.276, 8.426], [5.528, 6.351, 8.86], [1.897, 5.855, 1.379], [6.496, 9.156, 7.249], [4.291, 5.161, 0.328], [2.114, 10.001, 9.211], [7.353, 0.495, 5.772], [2.764, 2.311, 7.217], [0.514, 8.08, 3.246], [9.856, 2.295, 4.051], [7.076, 2.837, 4.101], [5.625, 5.175, 3.428], [1.523, 1.525, 4.782], [8.025, 5.112, 6.655], [7.969, 6.036, 4.123], [8.14, 5.354, 9.819], [4.116, 0.418, 0.155], [3.88, 10.545, 7.513], [7.423, 0.963, 8.645]], "Zr": [[3.023, 1.216, 9.226], [8.384, 9.303, 6.149], [1.121, 3.558, 4.309], [5.071, 9.381, 0.75]]}}, "run_times": ["melt and quench on the learned potential PET-MAD-S 1.6 (with VASP's single points, to correct its pressure), 6 runs (99 to 101 atoms): 4,683 to 7,571 s each on 4 vCPUs (AMD EPYC).", "r²SCAN+rVV10 relaxation in VASP, 6 runs (99 to 101 atoms): 208 to 364 s each on 16 vCPUs (AMD EPYC, Intel Xeon).", "r²SCAN response to a field in VASP, 4 runs (99 to 101 atoms): 1,119 to 1,596 s each on 16 vCPUs (AMD EPYC).", "r²SCAN+rVV10 force constants in VASP, 4 runs (99 to 101 atoms): 543 to 737 s each on 16 vCPUs (AMD EPYC).", "r²SCAN+rVV10 elastic constants in VASP, 6 runs (99 to 101 atoms): 665 to 1,148 s each on 16 vCPUs (AMD EPYC, Intel Xeon).", "HSE06 levels in VASP, 4 runs (99 to 101 atoms): 170 to 368 s each on 16 vCPUs (AMD EPYC, Intel Xeon).", "r²SCAN optical spectrum in VASP, 4 runs (99 to 101 atoms): 454 to 748 s each on 16 vCPUs (AMD EPYC)."]}